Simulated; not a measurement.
{"formula": "MoS2", "space_group": "P-3m1", "property": "one free layer's structure and bands, and the energy to peel it off the crystal", "method": {"name": "r²SCAN+rVV10", "program": "dft", "known_error": "In our tests its exfoliation energies lay within the wide scatter of measurements for three crystals and 35% under the one measurement for a fourth, and of gapless layers only graphene has been compared, whose work function it put 0.3 eV too low."}, "notes": ["The layer's values leave out spin–orbit coupling.", "The shortest contact between the crystal's layers is S–S.", "The layer was relaxed with about 14 Å of vacuum between its images, keeping its symmetry, and wasn't tested for distortions or unstable vibrations. Its cell is converged to about 0.3% by its stress, with any steps made between relaxations in fixed cells.", "The space group and the ground state are the bulk crystal's, as are the sizes of the errors in the later notes, though their warnings about the method hold for the layer too."], "caution": "Some of these results are doubtful; see the notes after them.", "structure": {"free_layer": {"layer_group_in_its_standard_setting": "p-3m1", "cell": {"a": 3.196, "b": 3.196, "gamma": 120.0}, "columns": ["element", "x", "y", "height_Å"], "atoms": [["Mo", 0.0, 0.0, 0.0], ["S", 0.3333, 0.6667, -1.563], ["S", 0.6667, 0.3333, 1.563]], "relaxed_in": "r²SCAN+rVV10"}, "bulk_crystal": {"cell": {"a": 3.219, "c": 5.971}, "sites": [["Mo", "1a", 0, 0, 0], ["S", "2d", "1/3", "2/3", 0.259]], "relaxed_in": "r²SCAN+rVV10", "starting_structure": "a calculated one from the Open Quantum Materials Database"}}, "values": {"exfoliation_energy_meV_per_Å2": 25.5, "exfoliation_energy_meV_per_atom": 76, "exfoliation_energy_from_a_better_stacking_meV_per_Å2": 25.7, "layer_band_gap_eV": 0.0, "layer_states_at_fermi_level_per_eV_per_atom": 0.35, "layer_work_function_eV": 5.25, "layer_magnetic_order": "none", "layer_thickness_between_outermost_nuclei_Å": 3.13, "layer_strain_when_freed_percent": -0.7, "layer_spacing_in_the_crystal_Å": 5.97, "shortest_contact_between_layers_Å": 3.43}, "ground_state": {"method": "r²SCAN+rVV10", "program": "dft", "energy_above_hull_meV_per_atom": 293, "magnetic_order": "none"}, "notes_on_the_results": {"notes": ["By an estimate from runs of rigid layers, the crystal would gain 0.2 meV/Å² by sliding its layers to another stacking.", "The remaining notes are on the crystal's structure and ground state.", "The crystal lies 293 meV per atom above another structure of this formula, a measured one (COD 1531960) in space group P6_3/mmc."]}, "run_times": {"this_property": ["r²SCAN+rVV10 single point, 8 runs (3 atoms): from 7 s (289 k-points, cell with vacuum) to 17 s (3,179 k-points) on 4 vCPUs (AMD EPYC), summing to 88 s.", "r²SCAN+rVV10 single point (3 atoms, 3,179 k-points): 12 s on 16 vCPUs (AMD EPYC).", "r²SCAN+rVV10 relaxation in a fixed cell, 3 runs (3 atoms, 289 k-points, cell with vacuum, 4 steps): 7 to 9 s each on 4 vCPUs (AMD EPYC), summing to 24 s.", "r²SCAN+rVV10 single point with band energies (3 atoms, 289 k-points, bands at 192 k-points, cell with vacuum): 27 s on 4 vCPUs (AMD EPYC).", "Together these used 12 vCPU-minutes."]}}